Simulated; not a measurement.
{"formula": "C4H7LiO6", "space_group": "P2_1/c", "property": "spin–orbit splittings at the band edges", "method": {"name": "r²SCAN with spin–orbit coupling", "program": "dft", "known_error": "In our tests on 11 semiconductors with no atom heavier than tellurium, r²SCAN's split-off energies were typically 5% under the measured ones (in Carrier and Wei, arXiv:cond-mat/0403409), while its gaps are usually too narrow, and its spin splittings have had only one test against measurement (Sakano et al., arXiv:1205.3005)."}, "notes": ["The bands, and so the gap, were made self-consistent with spin–orbit coupling, with no atom moved.", "The crystal has an inversion, which with time reversal keeps every level twofold, so no band's spins are split.", "Coordinates of k are in the reciprocal axes of the conventional cell.", "The remaining notes are on the crystal's structure and ground state.", "The gap in r²SCAN+rVV10 is typically 20 to 30% too narrow, by our tests."], "structure": {"cell": {"a": 5.778, "b": 5.775, "c": 19.391, "beta": 106.16}, "sites": [["Li", "4e", 0.0101, 0.1004, 0.2258], ["H", "4e", 0.0166, 0.2498, 0.5907], ["H", "4e", 0.0252, 0.7443, 0.0322], ["H", "4e", 0.1356, 0.7447, 0.6683], ["H", "4e", 0.1458, 0.2423, 0.8538], ["H", "4e", 0.3966, 0.2461, 0.5045], ["H", "4e", 0.4142, 0.2491, 0.2731], ["H", "4e", 0.4247, 0.2263, 0.195], ["C", "4e", 0.1657, 0.7488, 0.4449], ["C", "4e", 0.1899, 0.7473, 0.0157], ["C", "4e", 0.3509, 0.7417, 0.4051], ["C", "4e", 0.4104, 0.7467, 0.0779], ["O", "4e", 0.0038, 0.2237, 0.8122], ["O", "4e", 0.2856, 0.729, 0.3389], ["O", "4e", 0.3114, 0.2374, 0.2237], ["O", "4e", 0.3809, 0.244, 0.4329], ["O", "4e", 0.382, 0.7514, 0.6392], ["O", "4e", 0.4206, 0.2483, 0.0609]], "relaxed_in": "r²SCAN+rVV10", "starting_structure": "a measured one from the Crystallography Open Database"}, "values": {"r²SCAN_gap_without_the_coupling_eV": 3.41, "r²SCAN_gap_with_the_coupling_eV": 3.41, "valence_top_at": "Γ", "conduction_bottom_at": "zone-boundary point k = (0.5, 0, 0)", "valence_spin_splitting_meV": 0, "valence_spin_splitting_coefficient_α_eV_Å": 0, "conduction_spin_splitting_meV": 0, "conduction_spin_splitting_coefficient_α_eV_Å": 0}, "ground_state": {"method": "r²SCAN+rVV10", "program": "dft", "energy_above_hull_meV_per_atom": 116, "magnetic_order": "none"}, "notes_on_the_results": {"notes": ["Without the coupling, neither edge is a threefold level that lies clear of the other bands, so no split-off energy is given."]}, "run_times": {"this_property": ["r²SCAN single point, 2 runs (72 atoms): 9 s (18 k-points) and 18 s (64 k-points) on 16 vCPUs (AMD EPYC).", "r²SCAN single point with band energies, 3 runs (72 atoms, 18 k-points): from 12 s (bands at 10 k-points) to 22 s (bands at 57 k-points) on 16 vCPUs (AMD EPYC), summing to 49 s.", "r²SCAN+SOC single point with band energies (72 atoms, 18 k-points, with a search for the band edges over many further k-points): 35 s on 16 vCPUs (AMD EPYC).", "Together these used 30 vCPU-minutes."]}}